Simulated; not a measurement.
{"formula": "TlCl3", "space_group": "C2/m", "property": "electric field gradients and quadrupole couplings", "method": {"name": "r²SCAN+rVV10", "program": "dft", "known_error": "In our tests on 74 crystals, 83 quadrupole couplings of various elements lay typically 10% from the measured ones, and within 25% four times in five, though small ones can be far off."}, "notes": ["The gradients are for atoms at rest. Vzz is the tensor's principal value of largest size. A coupling is the size of eQVzz/h, for the isotope's tabulated quadrupole moment Q (Stone, IAEA, INDC(NDS)-0833, 2021). A site's number counts its element's sites in the structure's order.", "Spin–orbit coupling is left out, which can move the gradients at and beside Tl. In our tests it moved some heavy elements' by next to nothing, and Bi's in Bi₂Se₃ by over half.", "We haven't compared a gradient at Tl with measurement, so the known error doesn't cover it.", "The remaining notes are on the crystal's structure and ground state.", "The gap of a halide in r²SCAN+rVV10 is typically 25 to 35% too narrow, by our tests."], "structure": {"cell": {"a": 6.576, "b": 11.373, "c": 6.296, "beta": 109.95}, "sites": [["Tl", "4g", 0, 0.1664, 0], ["Cl", "4i", 0.2326, 0, 0.2535], ["Cl", "8j", 0.2457, 0.1731, 0.7511]], "relaxed_in": "r²SCAN+rVV10", "starting_structure": "a calculated one from the Materials Project"}, "values": {"sites": {"Tl": {"Vzz_1e21_V_per_m2": 2.18, "asymmetry": 0.08}, "Cl1": {"Vzz_1e21_V_per_m2": -15.0, "asymmetry": 0.35, "Vzz_axis": "at 90° to its shortest bond (to Tl)", "isotope": "35Cl", "quadrupole_coupling_size_MHz": 29.7, "highest_NQR_line_MHz": 15.2}, "Cl2": {"Vzz_1e21_V_per_m2": -15.0, "asymmetry": 0.37, "Vzz_axis": "at 90° to its shortest bond (to Tl)", "isotope": "35Cl", "quadrupole_coupling_size_MHz": 29.6, "highest_NQR_line_MHz": 15.1}}}, "ground_state": {"method": "r²SCAN+rVV10", "program": "dft", "energy_above_hull_meV_per_atom": 0, "magnetic_order": "none"}, "notes_on_the_results": {"notes": ["By Löwdin's projections, Cl1's p orbital along the axis of Vzz holds 1.94 electrons, and the two across it 1.69 each on average; Cl2's p orbital along the axis of Vzz holds 1.94 electrons, and the two across it 1.69 each on average. These counts move charge from anions to cations, so they compare only between sites with like neighbours, and to about 0.03 electron. In our tests such counts followed large changes of a gradient, but not always those of about 10%."]}, "run_times": {"this_property": ["r²SCAN+rVV10 single point with electric field gradients (8 atoms, 192 k-points): 18 s on 4 vCPUs (Intel Xeon).", "r²SCAN+rVV10 single point (8 atoms, 192 k-points): 41 s on 4 vCPUs (Intel Xeon).", "Together these used 3.9 vCPU-minutes."]}}